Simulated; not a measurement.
{"subject": "a clean grain boundary", "material": "Cu (fcc)", "boundary": "Σ3 (111)[1-10] symmetric tilt boundary", "method": "Plane-wave PAW DFT in our DFT code, at 0 K, without vibrations or spin–orbit coupling. The cell is a periodic bicrystal of 12 atoms, with two equivalent boundaries about 12 Å apart. r²SCAN relaxed its atoms (to 0.01 eV/Å, from a shaken start in place of the program's test for saddles) and its third vector, with the other two held at r²SCAN's bulk lattice. The boundary's energy is the bicrystal's excess over the perfect crystal, on the same k-points in the plane. The work of separation is the energy to part one boundary into two faces in the same repeat, so it has no plastic work and no larger reconstruction. The faces are as the cut leaves them, and may keep part of the boundary. r²SCAN relaxed the faces on a coarser mesh, and their energy is on the bicrystal's. The values in PBEsol and RPBE are single points on r²SCAN's structures, scaled evenly to each method's own bulk volume. The bicrystal's mesh has 968 k-points, a Gaussian smearing of 0.15 eV is extrapolated to none, and the smooth cutoff's middle is 450 eV in r²SCAN, 450 eV in PBEsol and 450 eV in RPBE. The search for lower electronic states was on for these energies.", "search": "Potentials only proposed the structures. 3,379 trials, many with annealing, varied the grains' slide and the boundary's number of atoms, in repeats of up to 8 coincidence cells. Most ran on the learned potential NEP89, and the learned potential PET-MAD ranked the best. The first two searches, which were independent, ended on the same energy. No other form came close on the potential, and r²SCAN relaxed this one. The cut is the weakest that the potential found among 5 flat and wavy ones, with the two weakest compared in r²SCAN.", "lab_check": "This sort missed its lab check, of clean boundaries in metals. The median of three of our higher-energy boundaries stood for a polycrystal. The energies were measured hot, and ours are at 0 K. Works of separation are unchecked.", "our_tests": "These are of samples from all our crystals. Of 62 boundaries searched again, about three times as long and from other seeds, 4 fell by 3 to 5% in energy and no other by over 1%. In 30, grains 1.7 times as thick changed the energy by 1.3% on average (at most 6.5%), and the excess volume by 0.03 Å (10% of its mean). Relaxing 13 again, with no symmetry and the program's own tolerances and test for saddles, left 12 within 0.5%, while one grain of the other transformed. On six, VASP's r²SCAN was within 3% of our DFT code's in the work of separation, and in the energy within 4%, or 0.003 J/m² for a twin of 0.02.", "doubts": ["Some of these results are doubtful; see the notes after them."], "geometry": {"relation": "The upper grain is the lower one turned by 180° about the boundary's normal.", "disorientation_deg": 60.0, "lower_grain's_directions": {"x": "[1-10]", "y": "[11-2]"}, "r²SCAN_lattice_constants_A": [3.576, 3.576, 3.576], "in_series": ["symmetric tilt about [1-10], at 109.5° (the tilt angle, which is 0° on (001))", "symmetric tilt about [11-2], at 180.0° (the tilt angle, which is 0° on (1-10))", "twist on (111), at 60.0° (the twist angle)", "the misorientation of the (111) twin, on other planes through [1-10], at 0.0° (the plane's inclination to (111))"]}, "boundary_energy_J_m2": {"r²SCAN": 0.024, "PBEsol": 0.02, "RPBE": 0.019}, "work_of_separation_J_m2": {"r²SCAN": 3.15, "PBEsol": 3.3, "RPBE": 2.25}, "agreement": "The methods agree on the sign of the boundary's energy, and span 21% of r²SCAN's value. The methods agree on the sign of the work of separation, and span 33% of r²SCAN's value.", "r²SCAN_form": {"about": "A bond joins atoms within 3.05 Å. An atom is disturbed if its nearest shells, of twelve or more atoms, lie, as a root mean square, over a tenth of the shortest bond from their places in either grain. A hole's radius is the distance from its middle to the nearest nucleus. Counts are for one boundary.", "excess_volume_A3_per_A2": 0.0, "repeat_in_coincidence_cells": 1, "repeat's_area_A2": 5.5, "the_boundary's_plane_is": "a mirror", "disturbed_atoms_per_nm2": 18.1, "net_bonds_missing_per_nm2": 0.0, "bonds_cut_in_separation_per_nm2": 54.2, "shortest_distances_A": {"bicrystal": {"Cu–Cu": 2.53}, "bulk": {"Cu–Cu": 2.53}}, "roomiest_hole's_radius_A": {"bicrystal": 1.79, "bulk": 1.79}}, "r²SCAN_sites": {"about": "The 2 most disturbed of the boundary's unlike sites, and then the bulk's.", "columns": ["element", "height_over_the_boundary_A", "in_each_repeat", "bonds", "shortest_bond_A", "mean_bond_A", "voronoi_volume_A3", "bader_charge_e"], "rows": [["Cu", 0.0, 1, 12, 2.53, 2.53, 11.4, 0.0], ["Cu", 2.07, 2, 12, 2.53, 2.53, 11.4, 0.0], ["Cu", "bulk", null, 12, 2.53, 2.53, 11.4, 0.0]]}, "r²SCAN_structure": {"about": "The relaxed bicrystal, in Cartesian Å. One boundary lies at z = 12.39, and the other at about 0.", "cell": [[2.528, 0.0, 0.0], [1.264, 2.19, 0.0], [0.0, 0.0, 24.772]], "atoms": ["Cu 1.26 0.00 0.00", "Cu 1.26 1.46 2.07", "Cu 2.53 0.73 4.13", "Cu 1.26 0.00 6.19", "Cu 1.26 1.46 8.26", "Cu 2.53 0.73 10.32", "Cu 1.26 0.00 12.39", "Cu 2.53 0.73 14.45", "Cu 1.26 1.46 16.52", "Cu 1.26 0.00 18.58", "Cu 2.53 0.73 20.64", "Cu 1.26 1.46 22.70"]}, "notes_on_the_results": {"doubts": ["So small an energy is sensitive to the k-points. "]}, "run_times": ["search for the boundary's low forms, on the learned potential NEP89 (in LAMMPS) and the learned potential PET-MAD, 2 runs: 433 to 485 s each on 16 vCPUs (AMD EPYC).", "r²SCAN relaxation of the bulk, in our DFT code (1 atoms): 13 s on 16 vCPUs (AMD EPYC).", "r²SCAN relaxation of one form of the boundary, with single points of it and of the perfect crystal, in our DFT code (12 atoms): 30 s on 8 vCPUs (AMD EPYC).", "search for the boundary's lowest vacancy and self-interstitial, on the search's potentials (144 atoms): 131 s on 16 vCPUs (AMD EPYC).", "r²SCAN relaxation of the boundary's supercell, in our DFT code, 2 runs (144 atoms): 15 to 105 s each on 16 vCPUs (AMD EPYC).", "search for the weakest cut, on the learned potential PET-MAD (12 atoms): 15 s on 16 vCPUs (AMD EPYC).", "r²SCAN relaxation and single point of the cleaved cell, in our DFT code, 2 runs (12 atoms): 68 to 79 s each on 8 vCPUs (AMD EPYC).", "r²SCAN single points of the bicrystal and the perfect crystal, in our DFT code (12 atoms): 56 s on 8 vCPUs (AMD EPYC).", "PBEsol relaxation of the bulk, in our DFT code (1 atoms): 12 s on 16 vCPUs (AMD EPYC).", "PBEsol single points of the bicrystal and the perfect crystal, in our DFT code (12 atoms): 32 s on 8 vCPUs (AMD EPYC).", "PBEsol single point of the cleaved cell, in our DFT code (12 atoms): 26 s on 8 vCPUs (AMD EPYC).", "RPBE relaxation of the bulk, in our DFT code (1 atoms): 13 s on 16 vCPUs (AMD EPYC).", "RPBE single points of the bicrystal and the perfect crystal, in our DFT code (12 atoms): 42 s on 8 vCPUs (AMD EPYC).", "RPBE single point of the cleaved cell, in our DFT code (12 atoms): 34 s on 8 vCPUs (AMD EPYC)."]}